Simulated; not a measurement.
{"material": "amorphous Ti₀.₇Si₀.₃O₂ on monolayer WS₂", "family": "amorphous insulators on monolayer channels", "design": {"channel": "WS2", "host": "Ti", "guest": "Si", "share": 0.3, "nitrogen": 0}, "what": "one cell of amorphous Ti₀.₇Si₀.₃O₂", "formula": "Ti25O72Si11", "method": "Quenched from the melt with the learned potential PET-MAD, which also gave the vibrations, and relaxed with its cell in r²SCAN (our DFT code). The gap with vibrations is from one snapshot, so its difference from the gap at rest is noisy. A gap is at Γ. It passes over one filled level for every 20 anions, and up to as many empty ones that are spread over fewer than ten atoms. The number of empty levels that are passed over is 3 in r²SCAN, 2 in HSE06, and in dielectric-dependent PBE0 2 at rest and 4 in the snapshot. So those four gaps may not all end on the same level. With 2 empty levels passed over in each, and the same filled ones, the gaps would be 3.79, 5.04, 6.30 and 5.96 eV. Our DFT code is version 0.2.0, and VASP is version 6.6.1, in our patched build r10. PET-MAD gives forces in two ways, as the gradient of its energy and by a quicker direct prediction, which needn't agree with it. This cell was quenched with the gradient, and the glasses in the method's own check against measurements with the direct forces. The optical permittivity is from r²SCAN in VASP.", "check_against_measurements": {"summary": "This method failed its check, against 20 barriers for holes by photoemission on MoS₂ and WS₂ of one or more layers. A change of insulator was 1.31 eV off (root mean square), where 0.5 was allowed and predicting no change gives 1.28. The values were 1.0 eV off, and the worst, one each of TiO₂ and ZnO, 2.5 eV. Three changes of channel on silica were 0.95 eV off, against 0.57. Six conduction edges by internal photoemission were from 0.4 eV too low to 1.4 eV too high. These figures are from before hydrogen was tethered to the anions in the melt. The channel's gap, which the barrier for electrons subtracts, is unchecked, as are the density, the permittivity and the bonds.", "properties": {}}, "caveats": ["By our own rule, a cell is partly crystallised if its cations' strongest Bragg peak is over half a perfect crystal's. Glassy ones have 0.15 to 0.4 of it, and some lie between.", "The hybrid's gaps of these glasses can miss those of real films by about 2 eV either way. Silica's is 9.9 eV against a measured 8.9 (Afanas'ev and Stesmans, 2000)."], "quench_ps": 13.8, "partly_crystallised": false, "density_g_cm3": 2.561, "optical_permittivity_zz": 3.348, "gap_ev": {"r2scan": 3.801, "hse06": 5.04, "dielectric_dependent_pbe0": 6.304, "dielectric_dependent_pbe0_with_vibrations": 6.038}, "cations": {"Si": {"anions_around": 4.0, "median_bond_angstrom": 1.628}, "Ti": {"anions_around": 4.48, "median_bond_angstrom": 1.825}}, "largest_force_left_ev_angstrom": 0.06, "structure_from_learned_potential": {"lattice_angstrom": [[12.042, 0.0, 0.0], [0.0, 12.042, 0.0], [0.0, 0.0, 12.042]], "sites_fractional": [["O", 0.2061, 0.112, 0.7298], ["Si", 0.129, 0.0414, 0.2732], ["O", 0.357, 0.4756, 0.5106], ["O", 0.132, 0.0873, 0.9576], ["Ti", 0.7087, 0.5066, 0.9423], ["Si", 0.2652, 0.2151, 0.665], ["O", 0.3173, 0.7121, 0.6024], ["O", 0.5587, 0.0151, 0.4965], ["Si", 0.9021, 0.7741, 0.5426], ["O", 0.1172, 0.596, 0.2895], ["O", 0.259, 0.7175, 0.1644], ["O", 0.6129, 0.6869, 0.7341], ["Ti", 0.0975, 0.0526, 0.8164], ["O", 0.0991, 0.445, 0.9086], ["O", 0.9697, 0.1192, 0.7748], ["O", 0.7676, 0.547, 0.2519], ["Ti", 0.2813, 0.5561, 0.6124], ["Ti", 0.7082, 0.8861, 0.2745], ["O", 0.6506, 0.3454, 0.1955], ["O", 0.9871, 0.7341, 0.641], ["O", 0.3944, 0.3094, 0.3059], ["O", 0.1925, 0.1158, 0.3697], ["O", 0.7578, 0.3517, 0.4105], ["O", 0.5719, 0.4914, 0.8816], ["O", 0.0638, 0.1303, 0.1931], ["Ti", 0.5893, 0.0867, 0.0785], ["Ti", 0.481, 0.831, 0.9083], ["O", 0.7717, 0.7708, 0.5785], ["O", 0.9446, 0.5919, 0.0725], ["O", 0.3599, 0.4873, 0.9153], ["O", 0.1766, 0.7641, 0.4152], ["O", 0.6789, 0.9316, 0.673], ["O", 0.542, 0.7856, 0.5543], ["Ti", 0.4758, 0.7274, 0.6717], ["Ti", 0.6358, 0.0185, 0.8091], ["Ti", 0.1103, 0.2058, 0.4598], ["O", 0.6931, 0.1869, 0.0426], ["O", 0.199, 0.9585, 0.1935], ["O", 0.6509, 0.9912, 0.1812], ["O", 0.1436, 0.931, 0.5589], ["Ti", 0.2554, 0.3899, 0.8725], ["O", 0.028, 0.2849, 0.3668], ["Ti", 0.3045, 0.8599, 0.1431], ["O", 0.8446, 0.2503, 0.1814], ["O", 0.8056, 0.5197, 0.8295], ["O", 0.9837, 0.4302, 0.2071], ["O", 0.4221, 0.5794, 0.7271], ["O", 0.1821, 0.5195, 0.1058], ["Ti", 0.1689, 0.1915, 0.0628], ["Si", 0.2259, 0.5953, 0.2078], ["O", 0.3742, 0.8745, 0.0076], ["Ti", 0.9862, 0.2794, 0.2178], ["Ti", 0.4603, 0.9552, 0.3632], ["Si", 0.8581, 0.4296, 0.7454], ["O", 0.0615, 0.3029, 0.076], ["O", 0.7898, 0.7788, 0.2024], ["Ti", 0.2504, 0.8325, 0.522], ["Ti", 0.4048, 0.4476, 0.3664], ["O", 0.4865, 0.1754, 0.1401], ["Ti", 0.7156, 0.7935, 0.742], ["O", 0.7831, 0.4221, 0.634], ["O", 0.3286, 0.5391, 0.275], ["Ti", 0.0429, 0.4725, 0.0761], ["Ti", 0.6842, 0.4363, 0.3092], ["O", 0.4258, 0.0967, 0.3271], ["O", 0.55, 0.4826, 0.3628], ["O", 0.7668, 0.3913, 0.0206], ["Ti", 0.084, 0.6465, 0.4233], ["Si", 0.8521, 0.1791, 0.7531], ["O", 0.0613, 0.6495, 0.8393], ["O", 0.7574, 0.1055, 0.8165], ["Si", 0.7402, 0.2931, 0.1086], ["O", 0.0183, 0.1041, 0.5206], ["O", 0.3037, 0.308, 0.754], ["O", 0.3558, 0.9116, 0.4592], ["Ti", 0.7409, 0.3033, 0.5514], ["Si", 0.4579, 0.5598, 0.859], ["O", 0.7149, 0.6251, 0.0332], ["Si", 0.0361, 0.9755, 0.4874], ["Ti", 0.9957, 0.7742, 0.7847], ["Ti", 0.5132, 0.1357, 0.5856], ["O", 0.5974, 0.2585, 0.5603], ["O", 0.1814, 0.2725, 0.5756], ["O", 0.9391, 0.6959, 0.4391], ["O", 0.0477, 0.965, 0.3521], ["Si", 0.0798, 0.5236, 0.799], ["O", 0.8598, 0.306, 0.8011], ["O", 0.3687, 0.1696, 0.5904], ["Ti", 0.6554, 0.8876, 0.5125], ["O", 0.983, 0.474, 0.7201], ["O", 0.4338, 0.8407, 0.7668], ["O", 0.6378, 0.8616, 0.8643], ["O", 0.9325, 0.9036, 0.5275], ["Si", 0.3933, 0.1925, 0.2366], ["O", 0.5514, 0.0242, 0.945], ["O", 0.1529, 0.5702, 0.5337], ["O", 0.4697, 0.6812, 0.9207], ["O", 0.2512, 0.2836, 0.9737], ["O", 0.5392, 0.0966, 0.7255], ["O", 0.8185, 0.1931, 0.6219], ["O", 0.4147, 0.8877, 0.235], ["Ti", 0.8165, 0.6403, 0.1442], ["O", 0.2014, 0.505, 0.7406], ["O", 0.8495, 0.7834, 0.8134], ["O", 0.5849, 0.8504, 0.3589], ["O", 0.7626, 0.9297, 0.4067], ["O", 0.0721, 0.9023, 0.8076], ["O", 0.2772, 0.1787, 0.1707]]}, "structure_after_r2scan": {"lattice_angstrom": [[12.143, 0.168, 0.048], [0.168, 11.918, -0.113], [0.048, -0.113, 11.911]], "sites_fractional": [["O", 0.206, 0.1122, 0.7282], ["Si", 0.1258, 0.0426, 0.2773], ["O", 0.3574, 0.478, 0.5105], ["O", 0.1333, 0.0855, 0.9575], ["Ti", 0.7033, 0.5028, 0.938], ["Si", 0.2659, 0.2154, 0.6669], ["O", 0.3208, 0.7189, 0.6042], ["O", 0.5609, 0.0146, 0.4968], ["Si", 0.9047, 0.7834, 0.5404], ["O", 0.1226, 0.5985, 0.2866], ["O", 0.2573, 0.7129, 0.1515], ["O", 0.6163, 0.6838, 0.7319], ["Ti", 0.0997, 0.0493, 0.8143], ["O", 0.1005, 0.4397, 0.9042], ["O", 0.9686, 0.1109, 0.7735], ["O", 0.7671, 0.5397, 0.2521], ["Ti", 0.2823, 0.5632, 0.6134], ["Ti", 0.707, 0.8827, 0.2718], ["O", 0.646, 0.3425, 0.1948], ["O", 0.989, 0.7373, 0.6369], ["O", 0.3932, 0.309, 0.3099], ["O", 0.19, 0.1159, 0.3746], ["O", 0.7579, 0.3409, 0.4073], ["O", 0.568, 0.4883, 0.8773], ["O", 0.0634, 0.132, 0.195], ["Ti", 0.5854, 0.085, 0.0784], ["Ti", 0.4845, 0.8396, 0.9107], ["O", 0.7754, 0.7711, 0.5751], ["O", 0.9394, 0.5842, 0.0667], ["O", 0.3573, 0.4955, 0.9182], ["O", 0.1895, 0.7716, 0.407], ["O", 0.6778, 0.9303, 0.6742], ["O", 0.5434, 0.7845, 0.5531], ["Ti", 0.4793, 0.7297, 0.6736], ["Ti", 0.6371, 0.019, 0.8085], ["Ti", 0.1094, 0.2129, 0.4647], ["O", 0.6948, 0.1765, 0.0452], ["O", 0.1974, 0.9564, 0.1973], ["O", 0.6388, 0.9878, 0.1838], ["O", 0.1392, 0.9322, 0.5617], ["Ti", 0.2582, 0.3918, 0.8777], ["O", 0.0237, 0.2891, 0.3706], ["Ti", 0.3036, 0.8563, 0.1445], ["O", 0.8442, 0.2545, 0.1798], ["O", 0.8045, 0.5189, 0.8279], ["O", 0.9885, 0.434, 0.2118], ["O", 0.4211, 0.5832, 0.7276], ["O", 0.1842, 0.5112, 0.1021], ["Ti", 0.1697, 0.1919, 0.0624], ["Si", 0.2289, 0.5923, 0.2015], ["O", 0.3759, 0.8828, 0.0122], ["Ti", 0.9839, 0.2818, 0.2204], ["Ti", 0.4601, 0.9515, 0.3643], ["Si", 0.8594, 0.4258, 0.7428], ["O", 0.0562, 0.3009, 0.0736], ["O", 0.7903, 0.7739, 0.1984], ["Ti", 0.2532, 0.8383, 0.5229], ["Ti", 0.4075, 0.4505, 0.3657], ["O", 0.4824, 0.1798, 0.1365], ["Ti", 0.718, 0.79, 0.742], ["O", 0.7844, 0.4179, 0.6312], ["O", 0.3334, 0.5403, 0.2694], ["Ti", 0.044, 0.4682, 0.0762], ["Ti", 0.6831, 0.4319, 0.311], ["O", 0.4256, 0.0925, 0.3224], ["O", 0.5512, 0.484, 0.3672], ["O", 0.7583, 0.3836, 0.0143], ["Ti", 0.0919, 0.6598, 0.4197], ["Si", 0.8514, 0.1736, 0.7523], ["O", 0.0571, 0.6458, 0.8379], ["O", 0.7578, 0.1037, 0.819], ["Si", 0.7373, 0.2888, 0.1069], ["O", 0.0194, 0.1141, 0.5284], ["O", 0.308, 0.3053, 0.7597], ["O", 0.3584, 0.9216, 0.4689], ["Ti", 0.7379, 0.2978, 0.5504], ["Si", 0.4558, 0.5632, 0.8601], ["O", 0.7075, 0.6204, 0.034], ["Si", 0.0325, 0.9831, 0.4933], ["Ti", 0.9963, 0.7744, 0.7841], ["Ti", 0.5145, 0.1382, 0.5873], ["O", 0.5938, 0.2622, 0.5602], ["O", 0.1832, 0.2794, 0.5807], ["O", 0.9474, 0.714, 0.4293], ["O", 0.0426, 0.9703, 0.3562], ["Si", 0.0792, 0.5185, 0.7946], ["O", 0.8619, 0.3026, 0.7998], ["O", 0.3692, 0.1676, 0.59], ["Ti", 0.6561, 0.8841, 0.5111], ["O", 0.9835, 0.4674, 0.7164], ["O", 0.439, 0.8497, 0.7676], ["O", 0.6415, 0.8604, 0.8655], ["O", 0.9279, 0.9164, 0.5368], ["Si", 0.3906, 0.1921, 0.2365], ["O", 0.5467, 0.0199, 0.9448], ["O", 0.156, 0.5839, 0.534], ["O", 0.4727, 0.6871, 0.9198], ["O", 0.2537, 0.2852, 0.9797], ["O", 0.541, 0.103, 0.7291], ["O", 0.8136, 0.1848, 0.6211], ["O", 0.409, 0.8714, 0.2445], ["Ti", 0.8121, 0.6316, 0.1418], ["O", 0.2021, 0.5045, 0.7373], ["O", 0.8513, 0.7865, 0.8136], ["O", 0.5879, 0.8441, 0.3574], ["O", 0.7621, 0.9263, 0.4044], ["O", 0.0792, 0.8977, 0.8083], ["O", 0.2743, 0.1779, 0.1744]]}, "run_times": ["r²SCAN and HSE06 on the channel in our DFT code, 2 runs (3 to 12 atoms): 22 to 28 s each on 16 vCPUs (AMD EPYC, Intel Xeon).", "melt and quench of the film with PET-MAD, 16 runs (132 atoms): 2,001 to 2,601 s each on 4 vCPUs (AMD EPYC).", "relaxation of the sheet on the film with PET-MAD and D3, 16 runs (168 atoms): 428 to 1,498 s each on 4 vCPUs (AMD EPYC).", "r²SCAN+rVV10 relaxation of the stack in our DFT code, 16 runs (168 atoms): 64 to 154 s each on 16 vCPUs (AMD EPYC, Intel Xeon).", "melt, quench and vibrations of the glass with PET-MAD, on its energy's gradient, 6 runs (108 atoms): 2,874 to 3,163 s each on 4 vCPUs (Intel Xeon).", "r²SCAN relaxation of the glass in our DFT code, 6 runs (108 atoms): 190 to 304 s each on 16 vCPUs (AMD EPYC).", "levels of the glass in our DFT code, once with HSE06 and twice with dielectric-dependent PBE0, 6 runs (108 atoms): 334 to 1,108 s each on 16 vCPUs (AMD EPYC, Intel Xeon)."]}